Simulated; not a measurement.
{"formula": "Ti3PdZn2", "space_group": "P4mm", "property": "orbital make-up of the electronic states", "method": {"name": "r²SCAN, with Löwdin's projections of the states", "program": "our DFT code", "known_error": "In our tests on 61 crystals, our DFT code and VASP agreed within 0.05 eV on a centre and 1 point on a share nine times in ten, but another choice of orbitals often changes a share by 10 to 60% of itself, and typically moves a centre by 0.1 eV, or by 0.3 for an early metal's d and 0.7 for a metal's p."}, "notes": ["Our DFT code projects the states on free atoms' orbitals, made orthogonal by Löwdin's method, and our own script averages over energy, so counts and shares are approximate.", "A shell's centre is the mean energy of the middle 80% of its filled states, over all its element's atoms, and its marks are the means around their 10% and 90% points. Its count includes its share of the bonds, so a formally empty shell has one too.", "In our tests against measurement (in arXiv:1505.05245 and arXiv:2007.11150), r²SCAN put the d states of Zn and Cd 1.6 to 3.2 eV too high.", "Energies are from the Fermi level, and states are counted down to −12 eV, or −17 for Ti 3d and Zn 3d. A shell may have gaps between its marks, so its centre is a mean and needn't be a level. Weight in a distant band can pull a mark far out, and the centre too.", "Densities of states are of both spins, and are converged to about 5%, except beside narrow peaks and in dips. Those at the Fermi level are averaged over about 0.1 eV, so beside a steep edge they take in its tail.", "The rest of the states lies in shells that aren't named, such as most elements' outer s, or in no orbital, as between the atoms. Most metals' empty p shells aren't projected on, so their neighbours' counts and shares take in part of that weight."], "caution": "The crystal's structure or ground state is in some doubt; see the notes after the results.", "structure": {"cell": {"a": 3.194, "c": 9.078}, "sites": [["Ti", "1a", 0, 0, 0], ["Ti", "1a", 0, 0, 0.339], ["Ti", "1b", 0.5, 0.5, 0.522], ["Pd", "1b", 0.5, 0.5, 0.8437], ["Zn", "1a", 0, 0, 0.6875], ["Zn", "1b", 0.5, 0.5, 0.1697]], "relaxed_in": "r²SCAN", "starting_structure": "a calculated one from the Open Quantum Materials Database"}, "values": {"filled_shells": {"Ti 3d": {"electrons_per_atom": 3.0, "centre_eV": -1.45, "lower_mark_eV": -4.2, "upper_mark_eV": -0.3}, "Pd 4d": {"electrons_per_atom": 9.3, "centre_eV": -3.84, "lower_mark_eV": -5.2, "upper_mark_eV": -2.5}, "Zn 3d": {"electrons_per_atom": 9.9, "centre_eV": -7.37, "lower_mark_eV": -7.7, "upper_mark_eV": -7.0}}, "states_at_the_fermi_level_per_eV_per_atom": 0.52, "mean_states_per_eV_per_atom_in_ranges_from_the_fermi_level": {"−1.5 to 0 eV": 0.86, "−0.3 to 0 eV": 0.62, "0 to 0.3 eV": 0.5, "0 to 1.5 eV": 1.04}, "shares_at_the_fermi_level_percent": {"Ti 3d": 79, "Pd 4d": 4, "Zn 3d": 1, "the rest": 16}, "states_at_the_fermi_level_per_eV_per_atom_of_its_element": {"Ti 3d": 0.82, "Pd 4d": 0.13, "Zn 3d": 0.011}}, "ground_state": {"method": "r²SCAN", "program": "our DFT code", "energy_above_hull_meV_per_atom": 24, "magnetic_order": "ferromagnetic", "kind_of_order_is_decided_in_this_method": false}, "notes_on_the_results": {"notes": ["Within 1.5 eV of the Fermi level the density of states, per eV and atom and averaged over about 0.1 eV, is highest (1.48) at the upper end of that range. Within 1.5 eV of the Fermi level it is lowest (0.50) at +0.20 eV.", "The remaining notes are on the crystal's structure and ground state.", "The magnetic order is undecided, since the lowest states are too close to rank with confidence. DFT often gives a metal weak moments that the real one lacks, so this one's may not be real."]}, "run_times": {"this_property": ["Our DFT code, r²SCAN single point with density of states (6 atoms, 484 k-points, 3,528-point k-mesh for the density of states, spin-polarised): 43 s on 16 vCPUs (AMD EPYC)."]}}